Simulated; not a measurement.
{"formula": "YCuSe2", "space_group": "P2/m", "property": "point defect", "of": {"defect": "Fe on Cu's site"}, "method": {"name": "DD-RSH-CAM supercell at one k-point, with the atoms held where r²SCAN left them after a search in PBEsol, and corrected for its size", "program": "VASP 6.6.1, with our DFT code for the band gap and the permittivities, and pydefect 0.10.1 for the correction", "known_error": "Only four levels of V to Ni in semiconductors were checked, which were 0.5 eV from measured ones on average and up to 1.2."}, "notes": ["Charges from +3 to −1 were calculated, in a supercell of 48 atoms whose images lie 9.5 Å apart. There, at one mean-value k-point, away from Γ, VASP relaxed 25 defect structures with PBEsol, and then, with r²SCAN, the best at each charge that the defect held. A relaxation stops, often at its first step in the second functional, once it is predicted to gain under 4 meV more in the first or 8 meV in the second, and that gain is counted. One that runs out of steps may have up to 50 meV left. The size correction (after Kumagai and Oba) uses a static permittivity of 11.6 to 17.1 by axis.", "VASP then ran DD-RSH-CAM on five of the defect's structures and on the perfect cell, with the atoms held. Those are the states that were stable in r²SCAN or might become so, with any other spin that lay lowest in PBEsol but that neither of the two could hold, and the hybrid hasn't tested any other charge. The valence-band top is the perfect cell's highest level, moved by r²SCAN's step from its k-point to the true top, and the gap of 1.9 eV is DD-RSH-CAM's by our DFT code. DD-RSH-CAM's share of exact exchange falls from 100% at short range to 12% at long range, which is the inverse of the crystal's electronic permittivity, and is half way between at 0.4 Å. In our tests DD-RSH-CAM gives Cu₂O its measured gap, but makes those of CuCl, CuBr and CuI 0.5 to 0.8 eV too wide.", "Where Fe has a partly filled d or f shell, its levels are less sure, since its structures and spins come from semilocal functionals, and a hybrid too can misplace such a shell.", "Only the nearest neighbours are listed, so longer bonds may be left out.", "The remaining notes are on the crystal's structure and ground state.", "r²SCAN puts Cu's and Ag's filled d levels too high, so such a compound's gap is typically 0.6 to 1.1 eV too narrow, and can close."], "caution": "Some of these results are doubtful; see the notes after them.", "values": {"host_band_gap_eV": 1.88, "stable_charges": [1, 0], "further_charges_may_be_stable": true, "transition_levels": [{"charges": "+1/0", "above_valence_band_eV": null, "below_conduction_band_eV": null}]}, "structure": {"cell": {"a": 6.448, "b": 4.07, "c": 7.048, "beta": 91.22}, "sites": [["Y", "1a", 0, 0, 0], ["Y", "1f", 0, 0.5, 0.5], ["Cu", "2m", 0.3663, 0, 0.3397], ["Se", "2m", 0.2532, 0, 0.6718], ["Se", "2n", 0.2557, 0.5, 0.1711]], "relaxed_in": "r²SCAN", "starting_structure": "a calculated one from the Alexandria database"}, "ground_state": {"method": "r²SCAN", "program": "our DFT code", "energy_above_hull_meV_per_atom": 7, "magnetic_order": "none"}, "notes_on_the_results": {"notes": ["As the Fermi level rises through the gap, the defect's charge goes from +1 to 0. (+1/0) isn't settled: at a charge of 0, a further electron may well be held like the one before it, but this method can't show by how much. It isn't known whether the defect can turn negative.", "Counting from the valence-band top, the study from r²SCAN's energies, in HSE06's gap of 1.6 eV, has (+2/+1) at 0.10 eV; (+1/0) at 0.90 eV. That puts (+2/+1) 1.51 eV and (+1/0) 0.71 eV below HSE06's conduction-band bottom.", "At a charge of +1, with four unpaired electrons and 97% of the atoms' spin on one Fe, it has 4 Se at 2.42 to 2.46 Å and 1 Cu at 2.87 Å, where Cu had 4 Se at 2.46 Å and 1 Cu at 2.81 Å.", "In DD-RSH-CAM some of the charge is in a band at a charge of +3, so that state is left out.", "These further numbers aren't settled. By DD-RSH-CAM's own states, at +3, +2, +1, 0 and −1, (+1/0) lies 0.12 eV inside the conduction band. The energy of so spread an electron depends on the cell. At its one k-point, the perfect crystal's lowest empty level lies 0.53 eV above the conduction-band bottom, and the electron gains up to 0.21 eV by exchange with itself.", "Another form of this crystal is 4 meV per atom lower, so this one may be unstable to a distortion that this supercell can't hold."]}, "run_times": {"this_property": ["Our DFT code, r²SCAN DFPT permittivity and Born charges with their ground state (8 atoms, 128 k-points, 432-point k-mesh for the density and further k-points of its own for the field's response): 77 s on 16 vCPUs (Intel Xeon).", "Our DFT code, RPA@r²SCAN dielectric matrix at one q-point with its ground state (8 atoms, 2 k-points, 771 empty bands, 150 eV screening cutoff): 9 s on 16 vCPUs (Intel Xeon).", "Our DFT code, DD-RSH-CAM single point (8 atoms, 105 k-points): 92 s on 16 vCPUs (Intel Xeon).", "Our DFT code, DD-RSH-CAM's screened stand-in single point with band energies (8 atoms, 105 k-points, bands at 3 k-points): 3.6 min on 16 vCPUs (Intel Xeon).", "Our DFT code, r²SCAN single point (8 atoms, 48 k-points): 9 s on 4 vCPUs (Intel Xeon).", "Our DFT code, HSE06 single point with band energies (8 atoms, 105 k-points, bands at 3 k-points): 3.4 min on 16 vCPUs (Intel Xeon).", "Our DFT code, r²SCAN single point with band energies (8 atoms, 96 k-points, bands at 4 k-points): 24 s on 4 vCPUs (Intel Xeon).", "Our DFT code, r²SCAN DFPT Γ-point phonons, permittivity and Born charges with their ground state (8 atoms, 128 k-points, 432-point k-mesh for the density and further k-points of its own for the field's response): 4.1 min on 16 vCPUs (Intel Xeon).", "pydefect, finite-size charge corrections, 30 runs: 1 to 3 s each on 4 vCPUs, summing to 68 s.", "Its runs, timed or not, include those on the perfect crystal, and the semilocal search for the defect's structures."]}}